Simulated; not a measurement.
{"material": "amorphous Ga₁₈Te₈₂", "family": "selector and phase-change alloys", "design": {"base": "Te", "second": "Ga", "second_percent": 18, "third": null, "third_percent": 0, "fourth": null, "fourth_percent": 0}, "nominal_atomic_percent": {"Ga": 18.0, "Te": 82.0}, "method": "One cell of this glass, which learned potentials quenched from the melt and DFT then relaxed. One cell's values scatter about the glass's. The melts were cooled under a load, which was chosen to bring six trial glasses near their measured densities. So fast a quench leaves more disorder than a real glass has, and the composition may really crystallise or unmix. VASP then calculated the cells in r²SCAN+rVV10 at one k-point, without spin. A cell counts as relaxed if no force is over 0.15 eV/Å. A learned potential proposes how the ions follow a strain or a field, and directions in which it slides are pinned. That can leave one cell's modulus a fifth too high. The moduli are Voigt's averages, an upper bound. Neighbours are counted within 0.4 Å of the sum of their covalent radii but not across four-membered rings, and their means are over the atoms. The mean bond length averages each kind of bond's median. The formation energy is from the elements' crystals and molecules, whose runs had their own cutoff and k-meshes, with no correction. The electrons' responses are plain r²SCAN's. The spectrum is of independent electrons on a finer mesh, with the empty bands raised by HSE06's shift. Tauc's line is fitted where α is 100,000 to 400,000 per cm. The index is at 1550 nm, from that spectrum alone. The index leaves out the defects' absorption, below the Tauc gap or under 0.25 eV in r²SCAN. A nearly gapless cell's index can be a fifth from the others'.", "check_against_measurements": {"summary": "Against measurements on chalcogenide films and glasses, this method's mean error, and its root-mean-square error in a change, were: density 3% low and 4% (32 cases, and 1 with no value); Young's modulus 14% low and 20% (32 cases); index 7% high and 11% (18 cases); dielectric constant κ 4% high and 24% (8 cases, and 2 with no value); Tauc gap 22% low and 29% (27 cases). Over amorphous materials of all sorts, they were 1% high and 2% for 50 bond lengths, and 1% high and 13% for 53 coordination numbers. Between like materials the Tauc gap did no better than predicting no change. There were too few cases to judge dielectric constant κ. No formation energy or thermal conductivity was compared.", "properties": {"density": {"bar": "met", "least_change_taken_as_resolved": "10%"}, "Young's modulus": {"bar": "missed, with an error in a change of 20%, against a bar of 13% and 44% for predicting no change", "least_change_taken_as_resolved": "22%"}, "refractive index": {"bar": "missed, with an error in a change of 11%, against a bar of 3.5% and 22% for predicting no change", "least_change_taken_as_resolved": "13%"}, "mean bond length": {"bar": "missed, with an error in a change of 2.7% among films, against a bar of 2% and 22% for predicting no change", "least_change_taken_as_resolved": "4%"}, "mean coordination number": {"bar": "missed, with an error in a change of 13% (15% among films), against a bar of 10% and 69% for predicting no change", "least_change_taken_as_resolved": "17%"}}, "failed": {"Tauc gap, between like materials": "an error in a change of 29%, against a bar of 9% and 24% for predicting no change"}}, "atoms_in_the_cell": {"Ga": 18, "Te": 82}, "density_g_per_cm3": 5.571, "youngs_modulus_gpa": 21.004, "mean_coordination": 2.66, "mean_bond_length_angstrom": 2.733, "formation_energy_ev_per_atom": -0.075, "bulk_modulus_gpa": 18.128, "shear_modulus_gpa": 8.036, "failures": [], "structure_from_the_learned_potential": {"cubic_cell_side_angstrom": 15.094, "positions_angstrom": {"Ga": [[2.974, 12.673, 4.217], [1.922, 9.527, 1.703], [6.809, 13.87, 4.1], [2.665, 13.568, 0.407], [9.251, 14.917, 11.531], [13.008, 4.518, 11.935], [2.652, 4.98, 11.29], [1.107, 1.798, 11.361], [9.576, 8.24, 11.407], [12.662, 0.836, 10.79], [11.998, 7.666, 4.74], [0.768, 6.441, 3.804], [13.409, 7.873, 1.28], [6.76, 6.919, 9.704], [4.779, 13.164, 7.073], [8.019, 11.234, 1.2], [7.275, 1.749, 13.749], [10.606, 2.665, 13.774]], "Te": [[6.14, 14.441, 13.419], [3.603, 11.595, 1.897], [3.081, 4.615, 1.745], [0.763, 13.716, 6.993], [3.678, 7.225, 13.89], [0.208, 14.034, 1.026], [12.626, 15.053, 6.318], [10.547, 13.49, 3.803], [3.789, 10.952, 6.048], [4.169, 0.446, 1.266], [4.713, 4.032, 3.898], [10.573, 9.15, 6.36], [7.376, 7.211, 0.449], [1.469, 3.521, 9.469], [11.286, 7.054, 9.75], [12.712, 2.577, 2.258], [8.904, 2.413, 11.728], [6.304, 9.51, 9.185], [15.007, 14.891, 10.165], [7.982, 11.823, 5.204], [10.988, 7.89, 2.284], [8.987, 5.856, 8.59], [1.93, 2.087, 1.552], [9.931, 0.168, 7.049], [14.479, 6.13, 8.45], [12.222, 11.34, 6.656], [3.363, 1.133, 12.43], [11.328, 11.759, 11.948], [8.565, 0.815, 4.594], [8.661, 6.379, 5.83], [9.197, 1.283, 0.424], [14.474, 5.576, 1.788], [7.68, 6.551, 12.062], [11.068, 14.063, 9.874], [2.652, 13.262, 12.852], [1.692, 7.631, 8.149], [5.28, 5.281, 8.277], [7.051, 1.645, 8.427], [14.12, 2.154, 7.116], [4.499, 14.764, 4.959], [14.516, 10.009, 2.567], [2.944, 7.498, 10.684], [3.018, 7.692, 3.141], [7.323, 12.887, 7.647], [14.304, 11.647, 15.006], [4.433, 7.181, 6.515], [6.897, 3.306, 2.295], [3.663, 14.252, 9.182], [10.692, 9.362, 13.629], [4.648, 10.835, 11.144], [13.569, 10.799, 8.993], [0.747, 2.138, 4.792], [0.489, 13.492, 4.216], [12.118, 3.188, 9.85], [12.568, 0.812, 13.463], [10.895, 3.517, 4.128], [5.415, 10.138, 13.705], [6.956, 13.629, 1.545], [7.272, 2.939, 6.016], [1.678, 5.223, 13.716], [1.822, 9.294, 14.18], [10.155, 13.938, 13.86], [15.012, 12.833, 12.316], [14.116, 6.838, 11.171], [5.756, 3.767, 14.34], [6.883, 8.434, 5.836], [12.214, 14.892, 2.032], [8.822, 10.417, 10.091], [14.685, 2.875, 13.259], [1.632, 4.644, 5.567], [6.379, 9.294, 1.945], [8.013, 11.142, 13.649], [11.406, 5.084, 13.919], [12.336, 5.229, 5.711], [13.495, 8.63, 13.854], [6.908, 14.119, 10.793], [8.713, 5.515, 2.185], [4.904, 3.518, 11.623], [1.052, 11.102, 7.829], [4.21, 1.731, 8.418], [14.552, 8.42, 5.051], [10.432, 11.098, 2.314]]}}, "structure_relaxed_by_dft": {"cubic_cell_side_angstrom": 15.172, "positions_angstrom": {"Ga": [[2.801, 12.691, 4.174], [1.938, 9.539, 1.64], [6.86, 14.129, 4.237], [2.505, 13.683, 0.502], [9.285, 14.909, 11.554], [12.992, 4.594, 12.149], [2.857, 5.08, 11.432], [1.119, 1.885, 11.545], [9.681, 8.161, 11.478], [12.737, 0.902, 10.832], [12.101, 7.705, 4.706], [0.826, 6.522, 3.772], [13.491, 7.811, 1.208], [7.036, 6.735, 9.733], [4.658, 13.029, 7.099], [8.232, 11.501, 1.259], [7.465, 1.719, 13.991], [10.752, 2.639, 13.91]], "Te": [[6.25, 14.554, 13.659], [3.561, 11.669, 1.862], [3.17, 4.625, 1.478], [0.453, 13.72, 7.078], [3.824, 7.508, 13.911], [15.162, 14.066, 1.114], [12.591, 0.014, 6.375], [10.394, 13.818, 3.8], [3.389, 10.897, 6.094], [4.143, 0.46, 1.279], [4.648, 4.097, 3.772], [10.608, 9.123, 6.354], [7.426, 7.519, 0.47], [1.748, 3.523, 9.508], [11.399, 6.97, 9.774], [13.062, 2.459, 2.274], [9.014, 2.349, 11.902], [6.33, 9.337, 9.274], [15.107, 15.09, 10.262], [8.058, 12.036, 5.294], [11.107, 8.022, 2.262], [9.209, 5.748, 8.453], [1.95, 2.151, 1.227], [9.921, 0.844, 7.036], [14.76, 5.402, 8.936], [12.154, 11.359, 6.881], [3.454, 1.164, 12.423], [11.785, 11.95, 11.425], [8.255, 1.274, 4.827], [8.79, 6.424, 5.696], [9.335, 1.716, 0.763], [14.621, 5.545, 1.796], [7.818, 6.421, 12.15], [11.129, 14.243, 9.757], [2.626, 13.368, 13.046], [1.586, 7.28, 8.143], [5.247, 5.211, 8.473], [6.91, 1.568, 8.792], [14.452, 1.961, 6.812], [4.391, 14.674, 5.02], [14.596, 10.011, 2.465], [2.938, 7.561, 10.61], [3.07, 7.738, 3.099], [7.16, 12.713, 7.789], [14.305, 11.701, 15.004], [4.502, 7.05, 6.514], [6.974, 3.504, 2.3], [3.475, 14.025, 9.214], [10.83, 9.487, 13.526], [4.814, 10.775, 11.28], [13.423, 10.718, 9.235], [0.95, 2.123, 4.505], [0.313, 13.556, 4.284], [12.249, 3.301, 9.956], [12.609, 0.753, 13.485], [11.014, 3.683, 3.726], [5.65, 9.951, 13.711], [7.192, 13.938, 1.66], [6.755, 3.276, 6.557], [1.59, 5.217, 13.709], [1.699, 9.231, 14.217], [10.27, 13.657, 13.67], [15.079, 12.994, 12.421], [14.207, 6.836, 11.404], [5.89, 3.761, 14.646], [6.882, 8.39, 6.015], [11.809, 0.01, 1.78], [8.813, 10.25, 10.072], [14.817, 3.021, 13.444], [1.691, 4.646, 5.475], [6.659, 9.577, 2.124], [8.302, 11.43, 13.753], [11.403, 5.111, 14.104], [12.25, 5.196, 5.63], [13.555, 8.606, 13.844], [6.837, 14.292, 10.928], [8.862, 5.776, 2.129], [5.021, 3.601, 11.769], [1.032, 11.104, 7.854], [4.137, 1.326, 8.337], [14.663, 8.513, 4.979], [10.625, 11.401, 2.446]]}}, "run_times": ["melt and quench on a learned NEP in LAMMPS, and an anneal on PET-MAD-S 1.6, 6 runs (100 atoms): 613 to 1,410 s each on 4 vCPUs (AMD EPYC, Intel Xeon).", "r²SCAN+rVV10 relaxation in VASP, 6 runs (100 atoms): 1,402 to 3,692 s each on 16 vCPUs (AMD EPYC).", "a step, with no result, 4 runs: 139 to 160 s each on 16 vCPUs (AMD EPYC).", "r²SCAN+rVV10 elastic constants in VASP, 6 runs (100 atoms): 1,165 to 2,151 s each on 16 vCPUs (AMD EPYC).", "HSE06 levels in VASP, 4 runs (100 atoms): 179 to 287 s each on 16 vCPUs (AMD EPYC).", "r²SCAN optical spectrum in VASP, 4 runs (100 atoms): 815 to 1,226 s each on 16 vCPUs (AMD EPYC)."]}